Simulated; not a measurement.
{"formula": "Y6PtCu5", "space_group": "Cmmm", "property": "optical response and colour of a metal", "method": {"name": "r²SCAN", "program": "dft", "known_error": "In our tests on 21 metals, its reflectance near 633 nm missed the measured one by 4 percentage points in the median, but by 19 to 28 in copper, TiN and AuAl₂, and in an earlier test by 38 in VN."}, "notes": ["The spectrum is that of independent particles, without local fields or spin–orbit coupling. The free electrons' damping isn't calculated, but taken as 0.1 eV. The transitions between bands are smeared by 0.1 eV, and their lifetimes, which would smooth peaks and dips, are left out.", "A reflectance is a flat surface's at normal incidence, and the colour is that of its mirror reflection in daylight. They and ε are means over polarisations. The film is free-standing and has that mean ε, and the sunlight is AM1.5G. The sphere is far smaller than the wavelength, and a value for a range is a mean over photon energy.", "r²SCAN puts the filled d bands of Cu too high, so any transitions from them begin too low, in a true metal by some tenths of an eV.", "The lowest plasmon is taken as the first energy at which ε₁ rises through zero with an ε₂ under 2, or under 5 if that zero is sharp. The strongest peak of energy loss can lie far higher. Over 8 eV ε₁ often grazes zero, so the plasmon can be many eV wide, and another zero could have counted. Its energy hasn't been tested against measurement."], "structure": {"cell": {"a": 4.893, "b": 14.695, "c": 6.954}, "sites": [["Y", "4k", 0, 0, 0.2479], ["Y", "8n", 0, 0.3342, 0.2496], ["Pt", "2b", 0.5, 0, 0], ["Cu", "2c", 0.5, 0, 0.5], ["Cu", "4i", 0, 0.1724, 0], ["Cu", "4j", 0, 0.1637, 0.5]], "relaxed_in": "r²SCAN", "starting_structure": "a calculated one from the Alexandria database"}, "values": {"unscreened_plasma_energy_of_free_electrons_eV": 4.39, "least_unscreened_plasma_energy_over_polarisations_eV": 4.33, "polarisation_of_plasmon_and_onset": "none, as they are those of the mean ε", "lowest_plasmon_eV": 12.13, "interband_onset_eV": null, "reflectance_percent": {"450 nm": 31, "550 nm": 40, "633 nm": 49, "650 nm": 54}, "permittivity_at_633_nm": {"ε1": -3.2, "ε2": 5.8}, "interband_ε2": {"0.5 eV": 67, "0.75 eV": 44, "1 eV": 27, "1.25 eV": 15, "1.5 eV": 8.6, "2 eV": 5.8, "3 eV": 6.3, "5 eV": 9.6}, "plasmonic_quality_−ε1/ε2_at_633_nm": 0.55, "colour_CIELAB": {"L*": 70, "a*": 2, "b*": 11, "C*": 11}, "sunlight_absorbed_by_an_opaque_piece_percent": 39, "daylight_through_a_10_nm_film_percent": 51, "width_of_hyperbolic_range_eV": 0.0, "absorption_of_a_small_sphere_in_water_um2_per_um3": {"400 to 700 nm": 30, "700 to 1350 nm": 6.2}, "mean_interband_ε2_from_800_to_2500_nm": 30}, "ground_state": {"method": "r²SCAN", "program": "dft", "energy_above_hull_meV_per_atom": 30, "magnetic_order": "none"}, "notes_on_the_results": {"notes": ["The free electrons' plasma energy is 4.39 eV (4.5 along a, 4.3 along b and 4.4 along c). The mean ε₁ first rises through zero at 2.53 eV, but with an ε₂ of 6.6 that is too damped to count as a plasmon. The lowest zero that is sharp, or has little loss, is the plasmon at 12.13 eV.", "Up to 8 eV, the mean ε₂ of the transitions between bands has a local peak of 11 at 4.6 eV. It is already over 1 at 0.3 eV, the lowest energy that is looked at, so no onset is given. A clear window, in which it stays under 1 just above the plasmon, is looked for only where the plasmon lies under 5 eV.", "At 633 nm, depending on the polarisation, it reflects 48% along a, 50% along b and 48% along c, a contrast of 2 points.", "Between 0.5 and 5 eV, a small sphere of it in water absorbs with its most prominent peak at 1.93 eV, where its cross-section for each volume is 37 μm² per μm³ and ε is −3.7 + 5.3i for the polarisation that absorbs most. By 5 eV that cross-section has risen further, to 54. The sphere's plasmon needs ε₁ near −3.5 and a small ε₂.", "From 2.49 eV to 2.55 eV, ε₁ is negative for one polarisation and positive for another. But to count as hyperbolic it has to be larger in size than ε₂ in both, and no such range is 0.05 eV wide. Within that stretch it comes nearest at 2.52 eV, where ε is −0.11 + 6.5i along a, −0.23 + 6.6i along b and 0.21 + 6.7i along c."]}, "run_times": {"this_property": ["r²SCAN single point with independent-particle optics (12 atoms, 270 k-points, 135-point k-mesh for the optics, 198 bands, k·p interpolation between the k-points): 1.7 min on 4 vCPUs (AMD EPYC)."]}}